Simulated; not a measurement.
{"material": "amorphous Hf₇₆Y₁₈La₆ oxide", "nominal_atomic_percent": {"Hf": 26.39, "La": 2.08, "O": 65.28, "Y": 6.25}, "how_its_cells_were_made": "The learned potential PET-MAD-S 1.6 cooled 6 melts of about 98 atoms (starting temperature 4300 to 4500 K) at 94 to 300 K/ps, with its pressure corrected to DFT's, to 45% of their starting temperature, and then to 300 K in a few ps. VASP, in r²SCAN+rVV10 without spin, then relaxed each glass's atoms and volume at 0 K. Springs kept the hot anions from pairing. So fast a quench leaves more disorder than a real glass has, and the composition may really crystallise or unmix.", "cell": "Number 3 of 6. One cell's values scatter about the glass's.", "atoms_in_the_cell": {"Hf": 26, "La": 2, "O": 64, "Y": 6}, "structure": {"method": "A learned potential's quench, last relaxed in r²SCAN+rVV10 by our DFT code.", "cubic_cell_side_angstrom": 10.774, "positions_angstrom": {"Hf": [[10.66, 6.72, 4.23], [1.47, 7.88, 1.68], [9.44, 5.11, 1.52], [9.59, 5.22, 9.08], [9.86, 7.88, 7.03], [9.43, 2.22, 10.63], [4.09, 7.45, 10.44], [10.39, 0.05, 4.89], [2.6, 8.61, 4.93], [8.55, 0.07, 7.8], [9.6, 9.86, 2.08], [0.34, 3.58, 4.48], [3.93, 1.91, 9.33], [9.04, 8.37, 10.11], [5.87, 1.92, 5.98], [3.03, 1.23, 4.95], [3.8, 10.25, 1.56], [5.47, 7.1, 5.0], [8.47, 1.93, 2.95], [6.48, 7.41, 1.94], [5.37, 2.19, 2.93], [0.61, 2.63, 7.52], [6.18, 4.33, 0.64], [6.92, 3.2, 8.68], [4.8, 9.59, 7.43], [2.03, 4.88, 10.14]], "La": [[3.23, 5.12, 3.4], [1.53, 10.22, 9.26]], "O": [[4.53, 9.09, 4.92], [4.34, 2.86, 4.73], [5.88, 4.81, 9.39], [2.18, 1.48, 8.35], [0.29, 1.16, 10.52], [7.03, 2.75, 1.81], [2.57, 9.27, 2.79], [6.26, 5.55, 5.96], [5.11, 2.69, 7.8], [3.29, 1.14, 2.9], [2.91, 3.24, 10.62], [9.12, 6.43, 10.66], [1.58, 3.51, 2.91], [9.62, 4.85, 3.71], [7.02, 7.93, 3.8], [8.58, 0.7, 1.11], [9.05, 9.62, 6.08], [3.06, 6.31, 9.11], [2.67, 8.83, 0.19], [7.58, 2.55, 6.85], [10.31, 0.88, 6.99], [5.5, 0.54, 1.72], [5.78, 0.69, 4.33], [4.17, 0.62, 6.42], [8.2, 3.99, 10.5], [7.71, 9.67, 9.28], [0.81, 7.81, 5.92], [1.7, 4.26, 8.22], [7.49, 5.59, 1.85], [10.71, 8.95, 0.56], [10.26, 3.87, 6.37], [2.98, 0.66, 0.19], [2.5, 6.29, 0.95], [10.12, 9.39, 8.57], [1.22, 5.3, 5.05], [4.7, 3.86, 1.98], [1.61, 10.46, 5.09], [9.79, 3.01, 1.76], [0.15, 0.49, 2.71], [8.47, 7.27, 8.42], [0.15, 6.55, 8.27], [8.03, 1.44, 9.3], [1.6, 2.41, 5.64], [8.51, 10.75, 3.66], [5.2, 8.81, 1.01], [8.03, 8.71, 1.12], [10.36, 8.83, 3.66], [4.78, 0.04, 9.12], [3.55, 6.69, 5.55], [10.01, 3.15, 8.89], [5.75, 2.4, 10.32], [10.6, 6.63, 2.14], [2.93, 8.95, 7.21], [0.14, 4.66, 10.77], [6.22, 8.25, 6.58], [9.79, 2.0, 4.52], [9.17, 6.64, 5.65], [7.07, 2.83, 4.3], [5.13, 8.09, 8.91], [1.85, 7.17, 3.57], [6.72, 0.11, 6.87], [5.42, 6.27, 0.56], [4.95, 6.66, 3.11], [8.02, 4.82, 7.9]], "Y": [[8.19, 4.42, 5.65], [2.05, 6.18, 7.1], [1.56, 1.89, 1.47], [6.96, 9.77, 4.91], [6.46, 6.49, 8.01], [6.6, 0.2, 10.67]]}}, "density": {"method": "The volume that VASP's r²SCAN+rVV10 gave after the learned potential's quench.", "known_error": "It was 4% from the measured density (root mean square) in 45 oxide glasses and dense films.", "g_per_cm3": 8.6}, "thermal_conductivity": {"method": "Calculated by the harmonic theory of Allen and Feldman, in r²SCAN+rVV10 without spin, by our plane-wave PAW DFT code. That relaxed the cell's atoms again at its volume, to 0.003 eV/Å, and found its force constants by perturbation theory, at 500 eV and Γ. They were interpolated to 4×4×4 wavevectors, with the long-ranged forces of the Born charges. A mode's diffusivity sums its couplings to the others by the heat flux, and we gave that sum's delta function a Gaussian's standard deviation of 1.1 meV, which is four spacings of the lower half of the modes. The modes have Bose–Einstein statistics, and the structure is frozen at every temperature. Anharmonicity, the long free paths of sound waves, any electrons' heat and a film's interfaces are left out.", "known_error": "It usually reads low, and it failed its check on films. For about 55 bulk oxide glasses at room temperature, it gave a median 0.8 of the measured value, and 0.65 to 1.1 for eight in ten. About a quarter of those were measured as diffusivities, which we multiplied by our own heat capacities. For 19 oxide and nitride films the median was 0.8 too, but that range was 0.5 to 1.6, and it predicted the changes between one laboratory's films no better than assuming none. In–Zn and In–Ga–Zn oxides read 0.45 to 0.75, and no oxide of Hf or Zr could be checked. Other temperatures are nearly unchecked, and the cold values can be much lower still, as Si₃N₄'s was at 100 K.", "cautions": ["Some of these results are doubtful; see the notes after them."], "at_300_k_w_per_m_k": 0.825, "along_x_y_and_z_at_300_k_w_per_m_k": [0.779, 0.827, 0.87], "by_temperature_w_per_m_k": {"100 K": 0.408, "150 K": 0.563, "200 K": 0.68, "250 K": 0.765, "300 K": 0.825, "400 K": 0.901, "500 K": 0.942, "600 K": 0.967}, "notes_on_the_results": {"cautions": ["In this cell, some interpolated modes away from Γ are imaginary, and are left out."]}}, "dielectric_response": {"method": "Perturbation theory in r²SCAN+rVV10 by our DFT code, on a shifted 2×2×2 mesh, with the ions' part from the harmonic modes at Γ. One soft mode can dominate that part in a cell.", "known_error": "These weren't themselves checked against measurements. In 356 oxide cells both constants were a median 2% above those of a method in VASP, whose static constant erred by about 25% against measured oxides. That one was 1.6 to 1.8 times too high for five of nine films with much La or Zr, and only 0.4 to 0.6 of the four highest measured constants, those of Nb₂O₅, SrTa₂O₆, LaLuO₃ and a bismuth borate.", "electronic_dielectric_constant": 4.27, "static_dielectric_constant": 25.6, "mean_born_charges_e": {"Hf": 4.89, "La": 4.31, "O": -2.49, "Y": 3.95}}, "notes_on_the_results": {"remarks": ["1 of the 6 melts showed Bragg peaks at first, and ended amorphous only when cooled again, faster."]}, "run_times": ["r²SCAN+rVV10 relaxation, perturbation theory with a field and Allen–Feldman sums in our DFT code (98 atoms): 898 s on 16 vCPUs (AMD EPYC)."]}